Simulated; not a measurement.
{"formula": "Gd(SH)2Br", "space_group": "P2_1/m", "property": "band gap", "method": {"name": "HSE06, without phonons or spin–orbit coupling", "program": "dft", "known_error": "In our tests on 150 semiconductors to which it gave 1 to 4 eV, HSE06 missed the measured gap by 0.3 eV on average, and was up to about 1 eV too narrow in ionic ones."}, "notes": ["HSE06 with spin–orbit coupling isn't set up here for magnets.", "The remaining notes are on the crystal's structure and ground state.", "r²SCAN+rVV10 can choose the wrong magnetic order, or give one to a crystal that really has none."], "caution": "The crystal's structure or ground state is in some doubt; see the notes after the results.", "structure": {"cell": {"a": 7.895, "b": 3.991, "c": 7.627, "beta": 103.12}, "sites": [["Gd", "2e", 0.2246, 0.25, 0.371], ["H", "2e", 0.131, 0.25, 0.8387], ["H", "2e", 0.6546, 0.25, 0.2377], ["S", "2e", 0.0432, 0.25, 0.6652], ["S", "2e", 0.6002, 0.25, 0.3926], ["Br", "2e", 0.7283, 0.25, 0.8996]], "relaxed_in": "r²SCAN+rVV10", "starting_structure": "a calculated one, made by putting other elements into a structure from the Materials Project or the Crystallography Open Database and relaxing it with the learned potential PET-OMat"}, "values": {"band_gap_eV": 3.05, "gap_type": "direct", "valence_top_at": "Γ", "conduction_bottom_at": "Γ", "least_direct_gap_eV": 3.05, "band_gap_with_spin_orbit_eV": null}, "ground_state": {"method": "r²SCAN+rVV10", "program": "dft", "energy_above_hull_meV_per_atom": 0, "band_gap_eV": 2.39, "magnetic_order": "ferromagnetic", "kind_of_order_is_decided_in_this_method": false}, "notes_on_the_results": {"notes": ["Both edges belong to the majority spin.", "The remaining notes are on the crystal's structure and ground state.", "The magnetic order is undecided, since the lowest states are too close to rank with confidence.", "The gap depends on the order: in r²SCAN+rVV10 and on the same k-points, another state, with opposed spins and no net moment, has a gap that is 0.11 eV wider."]}, "run_times": {"this_property": ["HSE06 single point with band energies (12 atoms, 48 k-points, bands at 4 k-points, spin-polarised): 28 s on 16 vCPUs (Intel Xeon)."]}}